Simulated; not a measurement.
{"formula": "Na2PtF6", "space_group": "P321", "property": "lattice thermal conductivity", "of": {"temperature_K": 600}, "method": {"name": "the phonons' Boltzmann equation with three-phonon, four-phonon and isotope scattering, and wave-like tunnelling between branches, on forces from r²SCAN", "program": "The DFT code, phono3py 4.13 and FourPhonon 1.3, with our own scripts for the force constants", "known_error": "In our tests near 300 K, some in PBEsol, crystals that were too anharmonic for this method or had imaginary modes came out at 0.3 to 4 times the measured value."}, "notes": ["The crystal is taken as perfectly ordered, and any mixing of its elements on one kind of site, as in a solid solution, would usually lower the conductivity, and greatly if their masses differ widely.", "An element's sites are numbered in the order in which the structure lists them.", "Wavevectors q are in the reciprocal axes of the conventional cell.", "The values leave out spin–orbit coupling.", "The remaining notes are on the crystal's structure and ground state.", "In our tests on compounds of Rh, Ir, Pd, Pt or Au with oxygen or a halogen, the gap in r²SCAN was typically 30 to 50% narrower than HSE06's, which may itself be too wide.", "With spin–orbit coupling a gap in r²SCAN is usually too narrow, so it needn't be nearer the real one than the gap without."], "caution": "Some of these results are doubtful; see the notes after them.", "structure": {"cell": {"a": 9.301, "c": 5.11}, "sites": [["Na", "3e", 0.3676, 0, 0], ["Na", "3f", 0.7014, 0, 0.5], ["Pt", "1a", 0, 0, 0], ["Pt", "2d", "1/3", "2/3", 0.4967], ["F", "6g", 0.095, 0.2016, 0.2086], ["F", "6g", 0.1348, 0.5849, 0.2821], ["F", "6g", 0.2208, 0.4671, 0.7107]], "relaxed_in": "r²SCAN", "starting_structure": "a calculated one from the Materials Project"}, "values": {"conductivity_W_per_m_K": null}, "ground_state": {"method": "r²SCAN", "program": "dft", "energy_above_hull_meV_per_atom": 0, "magnetic_order": "none"}, "notes_on_the_results": {"notes": ["The conductivity isn't settled, since at 600 K the calculated widths of its phonons are on average 17.8% of their frequencies, counting none as over 100%, and we trust this perturbation theory only up to 8%. Without four-phonon scattering, whose calculated rates are unsure once they are so high, the mean width would be 9.2%. The fitted force constants give no imaginary phonon.", "The solution itself came to 0.74 W/(m K), as a mean over directions. That and the figures below may be far off, and count as no values. In our tests, crystals that were too anharmonic mostly came out at 0.4 to 0.9 times their measured conductivities, but CuI at 4 times. The force constants were fitted to the forces in 52 randomly displaced supercells, with Born charges found by perturbation theory with r²SCAN.", "By direction, the solution came to 0.78 W/(m K) in the plane of a and b, and 0.65 along c.", "The heat capacity is 2.78 MJ/(m³ K). In displacements as large as classical thermal motion's, the cubic forces are 27% of the harmonic ones. The strongest bonds set that figure, which says little of a loosely held atom. Over all the modes, most of which carry little heat, the phonons' widths are on average 17.8% of their frequencies, and would be 9.2% without four-phonon scattering. Four-phonon collisions make 42% of the scattering of those that carry the heat.", "Half of the heat is carried by phonons below 27 cm⁻¹, and nine tenths below 55, in a spectrum that reaches 616 and whose widest gap runs from 329 to 557. Half is carried by free paths of over 5.9 nm, in modes that hold 0.43% of the heat capacity. Half is carried by phonons that are faster than 1.6 km/s, and half by those that live longer than 4.0 ps. These medians follow whichever modes still carry the heat, so more scattering can raise them.", "By frequency, in steps of 20 cm⁻¹ from zero, the shares of the heat are 33, 46, 11, 1, 1, 1, 0, 0 and 2%, with 5% above 180. By branch, counted from the lowest at each wavevector, the first 6 carry 36, 27, 17, 1, 3 and 2%, and the other 75 together 13%.", "These are the 8 modes with the largest shares of the heat on this mesh of 225 wavevectors, each with its number of equivalent wavevectors, its frequency, speed and lifetime, and their joint share: branch 3 at q = (1/5, 0, 0), ×6, 27 cm⁻¹, 3.1 km/s, 4.6 ps, 10.3%; branch 1 at q = (1/5, 0, 0), ×6, 13 cm⁻¹, 1.6 km/s, 14 ps, 9.1%; branch 2 at q = (1/5, 0, 0), ×6, 15 cm⁻¹, 1.8 km/s, 8.2 ps, 6.0%; branch 2 at q = (0, 1/5, 1/9), ×6, 18 cm⁻¹, 1.6 km/s, 7.5 ps, 3.9%; branch 1 at q = (0, 1/5, 1/9), ×6, 14 cm⁻¹, 1.5 km/s, 7.3 ps, 3.4%; branch 1 at q = (1/5, 1/5, 1/9), ×12, 24 cm⁻¹, 1.6 km/s, 3.6 ps, 2.8%; branch 2 at q = (1/5, 0, 1/9), ×6, 19 cm⁻¹, 1.7 km/s, 5.1 ps, 2.8%; branch 2 at q = (1/5, 1/5, 1/9), ×12, 26 cm⁻¹, 1.4 km/s, 4.1 ps, 2.5%. The modes nearest Γ also stand for the longer waves that the mesh misses, so their shares, and those of the lowest frequencies, depend on the mesh. The four-phonon rates are sampled at random, so the lifetime and share of a mode that is scattered mostly that way can be far off.", "It would be 30% higher without four-phonon scattering, the same with one isotope of each element, and the same by relaxation times. Tunnelling between modes gives 69% of it, or 0.51 W/(m K), which is left out of the shares of the heat above. Our own correction for the longest sound waves, which phono3py's mesh samples poorly, gives 6% of the conductivity. In grains of 100 nm, whose walls scatter every phonon, it is 0.71 W/(m K), or 96% as much. That includes 0.51 W/(m K) of tunnelling, which was calculated again with the walls' scattering added to the modes' widths. Of the heat in those grains, tunnelling aside, half is carried below 27 cm⁻¹ and nine tenths below 80, and the lowest three branches carry 79%. With tunnelling, the conductivity within such a grain is 0.75 W/(m K) along a, 0.75 along b and 0.64 along c. Tunnelling isn't calculated again for the mean values without four-phonon scattering and with one isotope of each element, but is held at 0.51 W/(m K).", "By the fitted force constants, the lowest optical mode at Γ is 36 cm⁻¹, moving the atoms mostly along c, with 52% of its kinetic energy on Pt (34% on Pt1 and 18% on Pt2) and 47% on F (33% on F1); and the lowest mode of the waves that double the cell, at M, is 29 cm⁻¹, with 52% of its kinetic energy on Pt (32% on Pt1 and 21% on Pt2) and 40% on F (26% on F1). Under 40 cm⁻¹ the fit can be off by tens of cm⁻¹, and can hide a weak instability. A mode can be low because its atoms are heavy, so these shares needn't show which atom is held most loosely.", "At 600 K its phonons are strongly damped. Heat then also shifts their frequencies, which is left out, and can change the value by a third or more.", "A separate calculation of its harmonic spectrum, by frozen waves, found no imaginary mode at its own wavevectors."]}, "run_times": {"this_property": ["Drawing of randomly displaced supercells: 3 s on 4 vCPUs (AMD EPYC).", "r²SCAN single point, 56 runs: from 5 s (81 atoms, 4 k-points) to 75 s (135 atoms, 4 k-points) on 16 vCPUs, summing to 18 min.", "r²SCAN DFPT permittivity and Born charges with their ground state (27 atoms, 36 k-points, further k-points of its own for the field's response): 25 s on 16 vCPUs (Intel Xeon).", "phono3py and FourPhonon, phonon Boltzmann transport with three-phonon scattering and randomly sampled four-phonon processes, after a fit of force constants to given forces (27 atoms, 225 three-phonon q-points): 5.0 min on 16 vCPUs (AMD EPYC).", "Together these used 6.2 vCPU-hours."]}}